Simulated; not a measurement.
{"formula": "MoTe2", "space_group": "P2_1/m", "property": "band gap", "method": {"name": "HSE06, without phonons or spin–orbit coupling, but for the values that name the coupling", "program": "dft", "known_error": "In our tests HSE06 closed several narrow gaps, of up to 0.3 eV, and an optical one of 0.75 eV. A zero can also be false where the real crystal has a lower symmetry."}, "notes": ["The calculation keeps the crystal's symmetry, so it could miss a gap that needs orbitals or charges to order, or atoms to pair."], "structure": {"cell": {"a": 6.322, "b": 3.494, "c": 14.17, "beta": 92.65}, "sites": [["Mo", "2e", 0.1791, 0.25, 0.4929], ["Mo", "2e", 0.6807, 0.25, 0.0074], ["Te", "2e", 0.0838, 0.25, 0.1022], ["Te", "2e", 0.4078, 0.25, 0.8548], ["Te", "2e", 0.5615, 0.25, 0.3977], ["Te", "2e", 0.9356, 0.25, 0.6451]], "relaxed_in": "r²SCAN+rVV10", "starting_structure": "a calculated one from the Materials Project"}, "values": {"band_gap_eV": 0.0, "band_gap_with_spin_orbit_eV": 0.0}, "measured": ["Measured on Te2Mo (P21/m): band gap 0.01 eV (film, 1 layer, Arrhenius fit of resistance near charge neutrality).", "Measured on MoTe2 (1T', P21/m): optical gap 0.06 eV (monolayer, mechanically exfoliated, approximate, FTIR absorption)."], "ground_state": {"method": "r²SCAN+rVV10", "program": "dft", "energy_above_hull_meV_per_atom": 15, "band_gap_eV": 0.0, "band_gap_with_spin_orbit_eV": 0.0, "magnetic_order": "none"}, "notes_on_the_results": {"notes": ["The valence and conduction bands overlap, by at least 0.05 eV.", "When HSE06 is made self-consistent with spin–orbit coupling, any gap is still under 0.05 eV.", "The remaining notes are on the crystal's structure and ground state.", "The crystal lies 15 meV per atom above another structure of this formula, a measured one (COD 9009147) in space group P6_3/mmc."]}, "run_times": {"this_property": ["HSE06 single point with band energies (12 atoms, 70 k-points, bands at 6 k-points): 3.8 min on 16 vCPUs (AMD EPYC).", "HSE06 single point (12 atoms, 70 k-points): 4.4 min on 16 vCPUs (Intel Xeon).", "HSE06+SOC single point with band energies (12 atoms, 70 k-points, bands at 3 k-points): 52 min on 16 vCPUs (AMD EPYC).", "Together these used 16 vCPU-hours."]}}